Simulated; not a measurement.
{"property": "core-level binding energies and their shifts (XPS)", "surface": "bare Co(0001)", "species": "HCOOH (formic acid), adsorbed whole. 1 of its O is bonded to 1 Co of the surface.", "structure_from": "r²SCAN+rVV10 in our DFT code relaxed it, after a search with a learned potential. It's the lowest structure found in which the adsorbate stays whole, and its reactions, which may lead lower, weren't searched for. In that functional it lies at -0.79 eV from the clean slab and the free adsorbate.", "series": ["Core levels after adsorption of the carboxylic acids, RCOOH, on bare Co(0001), changing the group R", "Core levels after adsorption of HCOOH on the close-packed faces of bare metals, changing the metal", "Core levels after adsorption of HCOOH on the metals, nitrides and oxides that meet in selective deposition, changing the surface"], "slab": "The slab was cut from the bulk crystal, with 4 atomic layers. The lowest 2 are held at the bulk's places. Here its cell has 64 Co, 2 O, C and 2 H in all, on 0.84 nm², which makes 1.19 of the added species per nm².", "definition": "A binding energy is the energy that takes one electron out of that atom's core shell, with the other electrons relaxed and the nuclei held, as in the main line of an X-ray photoelectron spectrum (XPS). It counts from the Fermi level. For a shift from a gas, the clean face's work function is added. A shift is this line less the other, so that a positive one is a higher binding energy. Its initial-state part is the change in the depth of the shell's Kohn–Sham level without a hole, and its final-state part is the rest, which is negative where the hole is better screened. Satellites, multiplets and vibrations are left out.", "method": "Plane-wave PAW DFT in VASP 6.6.1, in r²SCAN, RPBE and PBEsol, all on that one structure, with a cutoff of 450 eV, real-space projectors, Gaussian smearing of 0.15 eV, a shifted 3×3 mesh, and the Coulomb kernel cut off across the vacuum. The PAW files are Co, O, C and H. Each energy is the difference of two self-consistent total energies, with and without the hole (ΔSCF). The hole is spherical and has no spin, and the rest of the core is frozen. The runs are spin-polarised, with a free moment. The electron goes to the Fermi level. Our own classical correction, for a charge and its mirror image with the calculated dipole, takes out the repulsion of the hole's periodic images. Charges are Bader's, from critic2, and count the hole's own. They're only a rough guide to a shift, since a hole makes its atom's basin swell, and the border between two atoms of one element moves easily. So a species' gain of Bader electrons overstates what the hole draws from the slab, most of all where its atom is bonded to the surface. A bond here is a distance within about 0.4 Å of the sum of two covalent radii.", "scale": "The calculation gives only differences, so each functional is made to match one measured line of each element, which no shift depends on: O 1s at 539.9 eV in H2O gas (as given by Ozaki et al., 2016); C 1s at 290.84 eV in CH4 gas (as given by Wang and Chong, 2025); Co 2p3/2 at 778.06 eV from the Fermi level in CoTe₂ (as given by Shelke et al., 2025).", "known_errors": "Our lab check was on faces of metals, clean and with atoms or small molecules. r²SCAN missed 19 measured shifts of the substrate's own top atoms by 0.07 eV on average, or 20% of their mean size (RPBE by 0.06 eV and PBEsol by 0.06 eV), and by 0.1 at most, and had the right sign in 15 of the 15 of 0.2 eV or more. It missed 34 binding energies by 0.20 eV on average, or 0.05% (RPBE by 0.26 eV and PBEsol by 0.27 eV), and by 0.7 at most. In a change of those from one species or surface to another it missed by 0.29 eV, or 23% of the changes' mean size. That met our own marks. The scale of Co is set in a metallic crystal, and carries over to other materials less well. On such scales r²SCAN's binding energies of gases were off from measurements by -0.1 to +0.1 eV for Sn, -1.2 to -0.3 eV for Ti, -1.1 to -0.3 eV for Cr, +0.3 to +0.4 eV for Fe and +0.2 to +0.9 eV for Co (at most 0.3%), and no other element was tested. A distance between such a line and another element's has that error too, and shifts between like compounds should be surer. On the molecules by which we chose the PAW files, r²SCAN's shifts differed on average from those of all-electron PySCF, whose whole core relaxes, by 0.03 eV for O (2%; 8 molecules; 0.05 eV in the final-state part alone), 0.05 eV for C (1%; 10 molecules; 0.03 eV in the final-state part alone) and 0.04 eV for Co (5%; 2 molecules; 0.17 eV in the final-state part alone). In tests on Al, Cu or Ru, a line moved by 0.02 eV on average and 0.07 at most with the holes twice as far apart, at the same coverage (6 holes, in PBEsol); by 0.01 eV on average and 0.02 at most with a finer k-mesh (6 holes, in PBEsol); by 0.04 eV on average and 0.14 at most with a cutoff of 600 eV and exact projectors (6 holes, in r²SCAN). At the top of a tall species the holes' distance moved one by 0.11 eV. No thicker slab of a metal was tested. No shift of a surface species from a free molecule was checked against measurements, and such a one also has the error of the face's vacuum level. The lines are for this coverage, and include the field of the species in the other cells. In three PBEsol tests outside metals, a quarter of the coverage moved a line by 0.14 to 0.37 eV, or 14 to 27% of the species' change to the vacuum level. A line also depends on its structure: bonds 0.02 Å shorter moved one molecule's Hf 4f by 0.22 eV.", "substrate": {"about": "Its own lines are of a hole in a supercell of 36 atoms of the bulk crystal, at the slab's calculated lattice. The scales' crystals have lattices of their own, so even a pure metal's line can differ a little from the one that sets its scale.", "binding_energy_eV": {"Co 2p3/2": {"r²SCAN": 778.42, "RPBE": 778.29, "PBEsol": 778.35}}, "clean_face's_work_function_eV": {"r²SCAN": 5.01, "RPBE": 4.78, "PBEsol": 5.1}, "work_function_with_the_species_in_r²SCAN_eV": 4.7}, "lines": [{"line": "O 1s", "atom": "O1", "which_is": "O in HCOOH, bonded to C, and to Co of the surface", "atoms_like_it_with_itself": 1, "bond_lengths_ang": {"C": [1.23], "surface Co": [2.05]}, "height_over_the_clean_face's_outermost_heavy_atom_ang": 2.2, "binding_energy_eV": {"r²SCAN": 532.05, "RPBE": 532.09, "PBEsol": 532.23}, "shifts": [{"from": "free HCOOH's O bonded to C", "eV": {"r²SCAN": -1.82, "RPBE": -1.92, "PBEsol": -1.63}, "initial-state_part_in_r²SCAN_eV": 1.75, "final-state_part_in_r²SCAN_eV": -3.57}], "in_r²SCAN": {"bader_charge_without_and_with_the_hole_e": [-1.21, -0.76], "species'_gain_of_bader_electrons_with_the_hole": 0.74, "correction_for_the_hole's_images_already_included_eV": -0.01}}, {"line": "C 1s", "atom": "C2", "which_is": "C in HCOOH, bonded to H and 2 O", "atoms_like_it_with_itself": 1, "bond_lengths_ang": {"H": [1.09], "O": [1.23, 1.3]}, "height_over_the_clean_face's_outermost_heavy_atom_ang": 3.1, "binding_energy_eV": {"r²SCAN": 287.28, "RPBE": 287.23, "PBEsol": 287.34}, "shifts": [{"from": "free HCOOH's C bonded to H and 2 O", "eV": {"r²SCAN": -3.43, "RPBE": -3.42, "PBEsol": -3.14}, "initial-state_part_in_r²SCAN_eV": 1.27, "final-state_part_in_r²SCAN_eV": -4.7}], "in_r²SCAN": {"bader_charge_without_and_with_the_hole_e": [1.61, 0.37], "species'_gain_of_bader_electrons_with_the_hole": 0.99, "moment_without_and_with_the_hole_muB": [-0.02, 0.33], "correction_for_the_hole's_images_already_included_eV": -0.01}}, {"line": "O 1s", "atom": "O3", "which_is": "O in HCOOH, bonded to H and C", "atoms_like_it_with_itself": 1, "bond_lengths_ang": {"H": [1.0], "C": [1.3]}, "height_over_the_clean_face's_outermost_heavy_atom_ang": 3.0, "binding_energy_eV": {"r²SCAN": 533.33, "RPBE": 533.29, "PBEsol": 533.29}, "shifts": [{"from": "free HCOOH's O bonded to H and C", "eV": {"r²SCAN": -2.41, "RPBE": -2.57, "PBEsol": -2.37}, "initial-state_part_in_r²SCAN_eV": 0.98, "final-state_part_in_r²SCAN_eV": -3.39}], "in_r²SCAN": {"bader_charge_without_and_with_the_hole_e": [-1.23, -0.8], "species'_gain_of_bader_electrons_with_the_hole": 0.72, "correction_for_the_hole's_images_already_included_eV": -0.03}}, {"line": "Co 2p3/2", "atom": "Co4", "which_is": "surface Co bonded to 9 Co, and to O of the species", "atoms_like_it_with_itself": 1, "bond_lengths_ang": {"Co": "2.48 to 2.53", "species O": [2.05]}, "height_over_the_clean_face's_outermost_heavy_atom_ang": 0.2, "doubt": "The atom has a moment, so its measured line is split by the hole's spin, and this is only about the mean of those parts.", "binding_energy_eV": {"r²SCAN": 778.28, "RPBE": 778.16, "PBEsol": 778.22}, "shifts": [{"from": "the substrate's own line", "eV": {"r²SCAN": -0.13, "RPBE": -0.14, "PBEsol": -0.13}, "initial-state_part_in_r²SCAN_eV": -0.17, "final-state_part_in_r²SCAN_eV": 0.04}], "in_r²SCAN": {"bader_charge_without_and_with_the_hole_e": [0.18, 0.07], "moment_without_and_with_the_hole_muB": [1.84, 0.56], "correction_for_the_hole's_images_already_included_eV": -0.01}}], "agreement_of_the_functionals": {"shifts_whose_sign_they_agree_on": 4, "shifts_whose_sign_they_disagree_on": 0, "their_mean_span": "0.20 eV, or 10% of the shifts' mean size"}, "clean_face's_top_atoms'_binding_energies_in_r²SCAN_eV": ["Co bonded to 9 Co, 0.0 Å deep: 778.28", "Co bonded to 12 Co, 1.9 Å deep: 778.47"], "structure": {"about": "In Å, with z along the outward normal. The atoms with lines are numbered, and the rest of the species and the slab's nearest atoms follow.", "cell_ang": [[9.853, 0.0, 0.0], [-4.927, 8.533, 0.0], [0.0, 0.0, 21.0]], "atoms": ["O1 0.00 0.00 0.00", "C2 -0.70 -0.40 0.92", "O3 -1.82 -1.06 0.82", "Co4 -0.26 -0.16 -2.03", "H -2.05 -1.19 -0.15", "H -0.40 -0.23 1.96", "Co -2.73 -0.15 -2.25", "Co -1.49 -2.30 -2.25", "Co -1.50 1.99 -2.24", "Co 0.98 -2.30 -2.24", "Co 2.23 -0.15 -2.24", "Co 0.98 2.00 -2.24", "Co 0.95 0.55 -4.11", "Co -0.26 -1.55 -4.13", "Co -1.48 0.55 -4.13", "Co -3.94 -2.28 -2.22", "Co -2.73 -1.57 -4.17", "Co 2.20 -1.57 -4.16", "Co -0.26 2.70 -4.16"]}, "run_times": ["the ground state of a slab in VASP, in PBEsol and then RPBE and then r²SCAN (69 atoms): 6,475 s on 16 vCPUs (AMD EPYC).", "a core hole of a slab in VASP, in PBEsol and then RPBE and then r²SCAN, 4 runs (69 atoms): 3,735 to 8,619 s each on 16 vCPUs (AMD EPYC)."]}